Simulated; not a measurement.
{"formula": "Na3Ni2CoO6", "space_group": "C2/m", "property": "relaxed structure and formation energy", "method": {"name": "r²SCAN+U (U = 2.4 eV on Ni and 2.3 eV on Co)", "program": "dft", "known_error": "On oxides and halides with a U in our tests, it missed measured formation enthalpies by 0.03 eV per atom and volumes by 1% on average. Its competing phases and elements may have used any of our builds. Put on one zero, their energies agreed within 0.13 meV per atom in nine of ten, but about one magnetic run in fifty ended in another state."}, "notes": ["A learned potential took the relaxation's first steps, and DFT finished it. No distortion of lower symmetry was looked for, except any that an order of spins or orbitals brings, so the crystal may be unstable against one.", "The hull is built from a list of measured and predicted phases of these elements, in the same method. Most of those were relaxed by a learned potential and then loosely by DFT, which in a few left the potential's cell as it was.", "The energies of the metals with a U, and of O₂, F₂ and Cl₂, each have a shift that is fitted to measured formation enthalpies.", "A label such as Na1 counts that element's sites, in the structure's order.", "The formation energy is relative to bcc Na, Ni's fitted energy, Co's fitted energy and O₂'s fitted energy.", "Its gap is called direct or indirect in the zone of the magnetic cell, which is twice as large as the crystal's primitive cell and folds its bands.", "In our tests on oxides, the gap in r²SCAN with a U missed measured ones by 0.5 eV on average, and was about as often too wide as too narrow.", "r²SCAN+U can choose the wrong magnetic order, or give one to a crystal that really has none."], "caution": "Some of these results are doubtful; see the notes after them.", "structure": {"cell": {"a": 5.202, "b": 8.719, "c": 5.513, "beta": 108.95}, "sites": [["Na", "2a", 0, 0, 0], ["Na", "4g", 0, 0.3312, 0], ["Ni", "4h", 0, 0.1674, 0.5], ["Co", "2d", 0, 0.5, 0.5], ["O", "4i", 0.2448, 0, 0.6921], ["O", "8j", 0.2177, 0.3425, 0.6979]], "relaxed_in": "r²SCAN+U (U = 2.4 eV on Ni and 2.3 eV on Co)", "before_relaxation": {"source": "a calculated one from the Alexandria database", "space_group": "C2/m", "cell": {"a": 5.232, "b": 8.726, "c": 5.589, "beta": 109.52}, "sites": [["Na", "2a", 0, 0, 0], ["Na", "4g", 0, 0.3324, 0], ["Ni", "4h", 0, 0.1689, 0.5], ["Co", "2d", 0, 0.5, 0.5], ["O", "4i", 0.2357, 0, 0.6828], ["O", "8j", 0.2175, 0.3339, 0.6992]]}}, "values": {"formation_energy_eV_per_atom": -1.383, "energy_above_hull_meV_per_atom": 34, "band_gap_eV": 0.1, "gap_is_direct": true, "least_direct_gap_eV": 0.1, "density_g_per_cm3": 4.79, "volume_Å3_per_atom": 9.85, "magnetic_order": "antiferromagnetic", "kind_of_order_is_decided_in_this_method": false, "net_moment_μB_per_formula_unit": 0.0, "dimensions_of_bonding": 3, "is_polar": false, "nearest_neighbours_Å": {"Co–O": 1.89, "Ni–O": 2.0, "Na–O": 2.29}, "neighbours": {"Na1": "6 O (4 at 2.29 and 2 at 2.43 Å) [NaO₆ octahedron, angles 74 to 106°]", "Na2": "6 O (2 at 2.30, 2 at 2.31 and 2 at 2.37 Å) [NaO₆ octahedron, angles 75 to 102°]", "Ni": "6 O (4 at 2.00 and 2 at 2.10 Å) [NiO₆ octahedron, angles 79 to 97°]", "Co": "6 O (4 at 1.89 and 2 at 1.95 Å) [CoO₆ octahedron, angles 86 to 94°]", "O1": "1 Co at 1.95 Å, 2 Ni at 2.00 Å and 3 Na (2 at 2.31 and 1 at 2.43 Å)", "O2": "1 Co at 1.89 Å, 2 Ni at 2.00 and 2.10 Å and 3 Na (1 at 2.29, 1 at 2.30 and 1 at 2.37 Å)"}, "shortest_distances_of_other_pairs_Å": {"Na–Na": 2.89, "Ni–Co": 2.9, "Ni–Ni": 2.92, "Na–Ni": 3.1, "Na–Co": 3.12}, "lowest_mixture_of_other_formulas": [{"formula": "NaNiO2", "space_group": "C2/m", "share_of_atoms": 0.667, "formation_energy_eV_per_atom": -1.359, "structure_is_from": "the Materials Project"}, {"formula": "NaCoO2", "space_group": "R-3m", "share_of_atoms": 0.333, "formation_energy_eV_per_atom": -1.532, "structure_is_from": "the Materials Project"}], "energy_above_that_mixture_meV_per_atom": 34}, "notes_on_the_results": {"notes": ["A like structure relaxes to a lower minimum, which may have another magnetic order, so the kind of order isn't decided.", "Through its 6 O, each Na shares edges with 6 Na, 4 Ni and 2 Co, and corners with 4 Ni and 2 Co. Through its 6 O, Ni shares edges with 6 Na, 3 Ni and 3 Co, and corners with 6 Na. Through its 6 O, Co shares edges with 6 Na and 6 Ni, and corners with 6 Na.", "Another structure of this formula, one built by analogy with a form of Na₃Ni₂RhO₆, in space group C2/m, which starts out like the crystal and relaxes to a lower minimum that is 2% smaller in volume, lies 23 meV per atom below the crystal. That structure has a formation energy of −1.405 eV per atom and 9.7 Å³ per atom, and is listed with 12 atoms in its primitive cell. On its own mesh of k-points, that structure's gap is 0.3 eV in r²SCAN+U (a full calculation may find another magnetic order, and a gap that differs by about 1 eV).", "The magnetic order is undecided, since the lowest states are too close to rank with confidence.", "Occupations of the d shells' natural orbitals, out of 1 for each spin, with U = 2.3 eV on Co and 2.4 eV on Ni: Ni, majority 1.00 × 3, 0.99, 0.86 and minority 0.99 × 3, 0.22, 0.18; Co, majority 1.00 × 2, 0.99, 0.55, 0.54 and minority 1.00 × 2, 0.47, 0.34, 0.19.", "The electrons with a U may settle in several states, and this is the lowest that a search found in this cell."]}, "run_times": {"relaxation_and_ground_state": ["The learned potential PET-OMat, first guess at the structure, which DFT may not use (12 atoms): 11 s on 4 vCPUs (Intel Xeon).", "r²SCAN+U single point, 15 runs: from 13 s (12 atoms, 240 k-points, light settings) to 42 s (12 atoms, 84 k-points, spin-polarised) on 4 vCPUs (Intel Xeon), summing to 6.0 min.", "r²SCAN+U single point, 30 runs (spin-polarised): from 5 s (12 atoms, 240 k-points, light settings) to 2.1 min (24 atoms, 384 k-points) on 16 vCPUs, summing to 11 min.", "r²SCAN+U search for the lowest filling of the orbitals, 3 runs (spin-polarised, light settings): from 95 s (24 atoms, 12 k-points) to 8.2 min (12 atoms, 3×3×3 k-mesh) on 4 vCPUs (Intel Xeon), summing to 15 min.", "r²SCAN+U single point, 3 runs (12 atoms, 84 k-points, spin-polarised): 64 s to 3.1 min each on 4 vCPUs (Intel Xeon), summing to 5.8 min.", "r²SCAN+U single point (12 atoms, 360 k-points, spin-polarised): 29 s on 16 vCPUs (AMD EPYC).", "r²SCAN+U relaxation, 6 runs (spin-polarised): from 13 s (12 atoms, 336 k-points, 5 steps) to 2.0 min (24 atoms, 180 k-points, 9 steps) on 16 vCPUs, summing to 4.8 min.", "r²SCAN+U relaxation (12 atoms, 180 k-points, spin-polarised, 2 steps): 56 s on 16 vCPUs (Intel Xeon).", "r²SCAN+U single point with band energies, 2 runs (24 atoms, 384 k-points, spin-polarised): 21 s (bands at 53 k-points) and 78 s (bands at 298 k-points) on 16 vCPUs.", "Together these used 6.8 vCPU-hours."]}}